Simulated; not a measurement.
{"formula": "Na2AgYBr6", "space_group": "R3", "property": "effective masses", "method": {"name": "r²SCAN+rVV10 without spin–orbit coupling or phonons, as the bare bands' conductivity masses, averaged over each edge's carriers at 300 K", "program": "The DFT code and BoltzTraP2 26.3.1", "known_error": "We have no test on bands as narrow as its holes', whose masses depend strongly on the functional, and whose real carriers often hop as small polarons, while in our tests the electrons' masses of 12 semiconductors were 8% off HSE06's."}, "notes": ["A carrier's mass is the harmonic mean over directions.", "The distance to the next band is the least at one k-point, among the states within 0.1 eV of the edge.", "Coordinates of k are in the reciprocal axes of the conventional cell.", "The remaining notes are on the crystal's structure and ground state.", "r²SCAN+rVV10 puts Cu's and Ag's filled d levels too high, so such a compound's gap is typically 1 to 2 eV too narrow, and can close."], "values": {"electron_mass_mₑ": 0.97, "electron_masses_by_direction_mₑ": {"in the ab plane": 0.98, "along c": 0.96}, "electron_density_of_states_mass_mₑ": 2.0, "effective_density_of_conduction_states_at_300_K_per_cm3": 7.2e+19, "conduction_bottom_at": "zone-boundary point k = (0, 0.5, 1)", "distance_to_the_next_conduction_band_eV": 0.53, "hole_mass_mₑ": 4.2, "hole_masses_by_direction_mₑ": {"in the ab plane": 4.5, "along c": 3.5}, "hole_density_of_states_mass_mₑ": 9.8, "effective_density_of_valence_states_at_300_K_per_cm3": 7.7e+20, "valence_top_at": "zone-boundary point k = (0.5, 0, 0.5)", "distance_to_the_next_valence_band_eV": 0.0}, "structure": {"cell": {"a": 7.212, "c": 19.451}, "sites": [["Na", "3a", 0, 0, 0], ["Na", "3a", 0, 0, 0.492], ["Ag", "3a", 0, 0, 0.1955], ["Y", "3a", 0, 0, 0.687], ["Br", "9b", 0.0326, 0.3392, 0.7642], ["Br", "9b", 0.0308, 0.6753, 0.2641]], "relaxed_in": "r²SCAN+rVV10", "starting_structure": "a calculated one from the Alexandria database"}, "ground_state": {"method": "r²SCAN+rVV10", "program": "dft", "energy_above_hull_meV_per_atom": 16, "magnetic_order": "none"}, "run_times": {"this_property": ["r²SCAN+rVV10 single point with band energies, 5 runs (10 atoms, 50 k-points): from 7 s (bands at 40 k-points) to 26 s (bands at 320 k-points) on 16 vCPUs (Intel Xeon), summing to 99 s.", "r²SCAN+rVV10 single point with band energies (10 atoms, 50 k-points, bands at 3 k-points): 13 s on 4 vCPUs (Intel Xeon).", "BoltzTraP2, band interpolation and Boltzmann transport (10 atoms, 3 bands, 558 irreducible k-points): 19 s on 4 vCPUs (Intel Xeon).", "Together these used 29 vCPU-minutes."]}}